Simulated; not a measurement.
{"formula": "KTl2PdF6", "space_group": "P2_1/c", "property": "magnetic ground state among collinear orders", "method": {"name": "r²SCAN", "program": "dft", "known_error": "On insulators without a U in our tests, it told rightly whether a magnet has a net moment or is an antiferromagnet in 124 of 135, missed measured ordered moments by 0.4 μB on average, and gave an order to 9 of 22 that really have none. Its competing phases and elements may have used any of our builds. Put on one zero, their energies agreed within 0.13 meV per atom in nine of ten, but about one magnetic run in fifty ended in another state."}, "notes": ["The moments are spins alone, and a site's is that within a sphere whose radius is about 0.4 of its atom's shortest bond.", "A label such as F3 counts that element's sites, in the structure's order.", "The values with spin–orbit coupling rest on a further run, with no atom moved and the spins started along c. All the others leave it out."], "caution": "Some of these results are doubtful; see the notes after them.", "structure": {"cell": {"a": 6.521, "b": 5.927, "c": 10.979, "beta": 121.82}, "sites": [["K", "2a", 0, 0, 0], ["Tl", "4e", 0.2803, 0.006, 0.7565], ["Pd", "2d", 0.5, 0, 0.5], ["F", "4e", 0.218, 0.1647, 0.4705], ["F", "4e", 0.3476, 0.7126, 0.5003], ["F", "4e", 0.3443, -0.0307, 0.2679]], "relaxed_in": "r²SCAN", "starting_structure": "a calculated one from the Alexandria database"}, "values": {"magnetic_order": "antiferromagnetic", "kind_of_order_is_decided_in_this_method": false, "net_moment_μB_per_formula_unit": 0.0, "site_moments_μB": {"Pd": [0.61, -0.61], "F3": [0.12, -0.12]}, "with_spin_orbit": {"sizes_of_spin_moments_μB": {"Pd": 0.61}}, "without_it_on_the_same_k_points": {"sizes_of_spin_moments_μB": {"Pd": 0.61}}, "list_of_orders": [{"order": "spins opposed in none of the Pd–Pd pairs at 5.93 Å, all at 6.24 Å and all at 6.52 Å", "energy_meV_per_magnetic_atom": -0.4}, {"order": "spins opposed in none of the Pd–Pd pairs at 5.93 Å, half at 6.24 Å and none at 6.52 Å", "energy_meV_per_magnetic_atom": -0.3}, {"order": "spins opposed in none of the Pd–Pd pairs at 5.93 Å, none at 6.24 Å and all at 6.52 Å", "energy_meV_per_magnetic_atom": -0.3}, {"order": "the ground state's order (spins opposed in none of the Pd–Pd pairs at 5.93 Å, all at 6.24 Å and none at 6.52 Å)", "energy_meV_per_magnetic_atom": -0.2}, {"order": "spins opposed in all of the Pd–Pd pairs at 5.93 Å, half at 6.24 Å and none at 6.52 Å", "energy_meV_per_magnetic_atom": -0.1}, {"order": "parallel spins", "energy_meV_per_magnetic_atom": 0}]}, "ground_state": {"method": "r²SCAN", "program": "dft", "energy_above_hull_meV_per_atom": 53}, "notes_on_the_results": {"notes": ["By their coarse meshes of k-points, the list's energies can be several meV off.", "The lowest orders that were compared lie within 1 meV per magnetic atom of each other, so in this method the crystal would order only below about 10 K, if at all, unless other pairs of spins couple more strongly.", "The crystal's relaxation moved far from the starting structure.", "The magnetic order is undecided, since the lowest states are too close to rank with confidence. One of them has a net moment of 1.0 μB per formula unit, and the values are for another. Spins are parallel out to 5.93 Å, and opposed in all of the Pd–Pd pairs at 6.24 Å and in none at 6.52 Å. The spins form alternating (001) layers, 4.7 Å apart.", "This is the lowest state found from 14 collinear starts. The list's distances and energies, per Pd, are from rougher runs with fewer k-points, on the structure relaxed from parallel spins. With the full k-points, and relaxed only where that promised a gain, this state lies 0.2 meV per Pd below parallel spins. Relaxing this order promised next to no gain, so its structure is the one to which the parallel start relaxed. The order that is lowest in the list has no final run to set against this one, so the pattern of the opposed spins is in doubt. In the rougher runs, an opposed order at −0.4 meV per Pd has a gap in r²SCAN that is 0.10 eV wider than parallel spins'. The list leaves out further states, from −0.1 up.", "Without a U, the gap in r²SCAN of a compound with moments on an open d shell can be several times too narrow."]}}